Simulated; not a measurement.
{"material": "amorphous Ca₀.₆Al₀.₄O₁.₂ on 4H-SiC", "family": "amorphous insulators on GaN and silicon carbide", "design": {"channel": "4H-SiC", "host": "Ca", "guest": "Al", "share": 0.4, "nitrogen": 0}, "what": "one cell of amorphous Ca₀.₆Al₀.₄O₁.₂", "formula": "Al22Ca33O66", "method": "Quenched from the melt with the learned potential PET-MAD, which also gave the vibrations, and relaxed with its cell in r²SCAN (our DFT code). The gap with vibrations is from one snapshot, so its difference from the gap at rest is noisy. A gap is at Γ. It passes over one filled level for every 20 anions, and up to as many empty ones that are spread over fewer than ten atoms. Our DFT code is version 0.2.0, and VASP is version 6.6.1, in our patched build r10. PET-MAD gives forces in two ways, as the gradient of its energy and by a quicker direct prediction, which needn't agree with it. This cell was quenched with the gradient, and the glasses in the method's own check against measurements with the direct forces. The optical permittivity is from r²SCAN in VASP.", "check_against_measurements": {"summary": "Barriers for holes were compared with 18 photoemission values from three groups, mostly of simple oxides on GaN. A change of insulator within one group's values was 0.63 eV off, against 1.03 eV for predicting no change, but among the metal oxides alone it was hardly better than predicting no change. Barriers for electrons failed the same check (1.6 eV off, no better than no change), and oxynitrides, the interface's own dipole and the other properties are unchecked.", "properties": {"barrier for holes": {"bar": "missed, with an error in a change of 0.63 eV, where 0.5 was allowed and predicting no change gives 1.03", "least_change_taken_as_resolved": "0.65 eV"}}, "failed": {"barrier for electrons": "an error in a change of 1.63 eV, against a bar of 0.50 and 1.60 for predicting no change"}}, "known_limit": "Against 12 measured cases on GaN and SiC, ten of this method's conduction edges were within about 0.8 eV, as often high as low. MgO's was about 3 eV too low, and that of an oxide of Al and Ti 1.5 eV too high. So a change in the barrier for electrons between insulators was no better than predicting none.", "caveats": ["By our own rule, a cell is partly crystallised if its cations' strongest Bragg peak is over half a perfect crystal's. Glassy ones have 0.15 to 0.4 of it, and some lie between.", "The hybrid's gaps of these glasses can miss those of real films by about 2 eV either way. Silica's is 9.9 eV against a measured 8.9 (Afanas'ev and Stesmans, 2000), and MgO's barriers on GaN are 2.3 eV for holes and 0.1 for electrons, against a measured 1.2 and 2.8 (Supardan and colleagues, 2019)."], "quench_ps": 13.8, "partly_crystallised": false, "density_g_cm3": 2.828, "optical_permittivity_zz": 2.898, "gap_ev": {"r2scan": 3.67, "hse06": 4.699, "dielectric_dependent_pbe0": 6.292, "dielectric_dependent_pbe0_with_vibrations": 5.986}, "cations": {"Al": {"anions_around": 4.0, "median_bond_angstrom": 1.77}, "Ca": {"anions_around": 5.515, "median_bond_angstrom": 2.369}}, "largest_force_left_ev_angstrom": 0.047, "structure_from_learned_potential": {"lattice_angstrom": [[12.051, 0.0, 0.0], [0.0, 12.051, 0.0], [0.0, 0.0, 12.051]], "sites_fractional": [["O", 0.2447, 0.7293, 0.0651], ["Ca", 0.371, 0.2526, 0.8115], ["O", 0.3652, 0.4996, 0.9686], ["Ca", 0.196, 0.4811, 0.4238], ["Ca", 0.3427, 0.7039, 0.8801], ["Ca", 0.9253, 0.8417, 0.0293], ["Al", 0.2323, 0.4765, 0.9052], ["O", 0.5044, 0.298, 0.9481], ["O", 0.1361, 0.2045, 0.1607], ["O", 0.853, 0.9864, 0.9352], ["Ca", 0.4796, 0.4284, 0.326], ["Al", 0.7747, 0.2979, 0.9905], ["Ca", 0.7654, 0.8817, 0.3651], ["Ca", 0.3977, 0.6386, 0.1348], ["O", 0.7458, 0.4385, 0.9619], ["O", 0.015, 0.7095, 0.212], ["Al", 0.4601, 0.9665, 0.7599], ["O", 0.1453, 0.4454, 0.0127], ["Al", 0.9343, 0.6769, 0.4568], ["Ca", 0.0052, 0.2434, 0.5206], ["O", 0.2549, 0.166, 0.6851], ["Al", 0.0449, 0.1944, 0.2715], ["Al", 0.4478, 0.4019, 0.041], ["Ca", 0.2074, 0.7794, 0.57], ["Al", 0.12, 0.7375, 0.3178], ["O", 0.4907, 0.0865, 0.8407], ["Al", 0.3619, 0.2164, 0.347], ["Ca", 0.8048, 0.2646, 0.3035], ["O", 0.384, 0.7153, 0.5665], ["O", 0.7811, 0.188, 0.4767], ["Ca", 0.5157, 0.0705, 0.4504], ["O", 0.881, 0.5064, 0.2326], ["Al", 0.9937, 0.4646, 0.3098], ["O", 0.573, 0.8746, 0.7371], ["O", 0.5211, 0.4872, 0.1364], ["O", 0.1724, 0.8615, 0.2574], ["O", 0.7334, 0.7108, 0.77], ["Al", 0.3665, 0.6457, 0.4417], ["O", 0.4765, 0.8047, 0.1461], ["O", 0.0819, 0.7685, 0.7064], ["O", 0.3823, 0.3083, 0.1294], ["O", 0.8333, 0.6964, 0.3552], ["Al", 0.0633, 0.6528, 0.7922], ["Ca", 0.5298, 0.8394, 0.5516], ["Ca", 0.9866, 0.9666, 0.3011], ["Ca", 0.0935, 0.612, 0.0592], ["O", 0.9928, 0.3204, 0.3346], ["Ca", 0.616, 0.3968, 0.8141], ["O", 0.1987, 0.9618, 0.5514], ["O", 0.9237, 0.1313, 0.2168], ["O", 0.1433, 0.3767, 0.5679], ["O", 0.2321, 0.3878, 0.7894], ["Ca", 0.2926, 0.1411, 0.085], ["O", 0.0929, 0.1087, 0.376], ["Ca", 0.2079, 0.3723, 0.1677], ["Al", 0.7306, 0.6303, 0.6465], ["Ca", 0.7883, 0.0729, 0.0874], ["O", 0.3347, 0.1462, 0.4749], ["O", 0.8865, 0.3784, 0.57], ["O", 0.8288, 0.0325, 0.6719], ["O", 0.2041, 0.1513, 0.9102], ["O", 0.4505, 0.6607, 0.3238], ["O", 0.424, 0.0039, 0.6242], ["Ca", 0.037, 0.1219, 0.0283], ["Al", 0.1103, 0.39, 0.7091], ["O", 0.6298, 0.6788, 0.5552], ["O", 0.4729, 0.3585, 0.6895], ["O", 0.7011, 0.2233, 0.8797], ["O", 0.9765, 0.6753, 0.9103], ["O", 0.6874, 0.4944, 0.6729], ["O", 0.5079, 0.2451, 0.3632], ["Ca", 0.7079, 0.4708, 0.152], ["O", 0.796, 0.6666, 0.1034], ["O", 0.2942, 0.3424, 0.3494], ["O", 0.2988, 0.961, 0.0587], ["Ca", 0.8871, 0.144, 0.8101], ["Al", 0.5954, 0.7509, 0.8174], ["O", 0.085, 0.9229, 0.0454], ["O", 0.2287, 0.672, 0.3956], ["Al", 0.8804, 0.6534, 0.2209], ["O", 0.3834, 0.505, 0.4814], ["O", 0.6653, 0.9768, 0.4963], ["O", 0.8971, 0.225, 0.9824], ["O", 0.0306, 0.521, 0.7095], ["Ca", 0.7537, 0.9161, 0.7987], ["Al", 0.2939, 0.0629, 0.5899], ["Al", 0.5766, 0.165, 0.9284], ["O", 0.6696, 0.4383, 0.3579], ["Ca", 0.1924, 0.9527, 0.8851], ["Al", 0.9482, 0.503, 0.586], ["Al", 0.788, 0.051, 0.5319], ["Al", 0.2046, 0.8646, 0.1113], ["O", 0.6259, 0.8118, 0.9448], ["O", 0.5022, 0.643, 0.8073], ["O", 0.8227, 0.9099, 0.1844], ["Ca", 0.487, 0.5553, 0.6422], ["Al", 0.4861, 0.8065, 0.2914], ["O", 0.9985, 0.5407, 0.4451], ["O", 0.0385, 0.7751, 0.4385], ["Ca", 0.6563, 0.6243, 0.3845], ["O", 0.7176, 0.2762, 0.1295], ["O", 0.8672, 0.6319, 0.582], ["Ca", 0.8056, 0.609, 0.9203], ["Ca", 0.708, 0.3575, 0.5337], ["O", 0.1191, 0.5078, 0.2545], ["Al", 0.1397, 0.1629, 0.7782], ["Ca", 0.537, 0.2047, 0.1787], ["O", 0.5877, 0.0819, 0.0483], ["O", 0.0404, 0.2639, 0.7386], ["Ca", 0.6726, 0.8048, 0.123], ["Ca", 0.2592, 0.9946, 0.3585], ["O", 0.6275, 0.7892, 0.3067], ["O", 0.8955, 0.9747, 0.4641], ["Ca", 0.332, 0.3261, 0.5673], ["Ca", 0.0111, 0.9398, 0.6204], ["Ca", 0.4715, 0.9304, 0.0069], ["O", 0.3649, 0.8869, 0.8374], ["O", 0.0615, 0.0413, 0.7732], ["O", 0.3702, 0.1091, 0.2518], ["O", 0.1909, 0.6077, 0.8505], ["O", 0.4331, 0.9011, 0.3862]]}, "structure_after_r2scan": {"lattice_angstrom": [[12.273, 0.136, 0.029], [0.136, 11.925, 0.012], [0.029, 0.012, 11.927]], "sites_fractional": [["O", 0.2423, 0.7223, 0.0715], ["Ca", 0.3723, 0.2515, 0.818], ["O", 0.3667, 0.5024, 0.963], ["Ca", 0.1948, 0.4805, 0.42], ["Ca", 0.3497, 0.7026, 0.881], ["Ca", 0.927, 0.8406, 0.0269], ["Al", 0.2362, 0.4814, 0.8986], ["O", 0.5113, 0.2984, 0.9475], ["O", 0.1334, 0.2014, 0.1639], ["O", 0.8525, 0.9852, 0.9335], ["Ca", 0.4827, 0.4315, 0.3353], ["Al", 0.7736, 0.2968, 0.9894], ["Ca", 0.7582, 0.8849, 0.3624], ["Ca", 0.3943, 0.6329, 0.1383], ["O", 0.744, 0.4394, 0.9631], ["O", 0.0126, 0.7139, 0.2134], ["Al", 0.4616, 0.9663, 0.7584], ["O", 0.1493, 0.4485, 0.0049], ["Al", 0.9344, 0.6836, 0.4595], ["Ca", 0.006, 0.2433, 0.5226], ["O", 0.2575, 0.1657, 0.6907], ["Al", 0.0418, 0.1919, 0.2739], ["Al", 0.4431, 0.3989, 0.0367], ["Ca", 0.2075, 0.7792, 0.5717], ["Al", 0.1194, 0.7368, 0.318], ["O", 0.4935, 0.086, 0.8409], ["Al", 0.3602, 0.2197, 0.3457], ["Ca", 0.8075, 0.266, 0.3024], ["O", 0.3838, 0.7159, 0.5674], ["O", 0.7911, 0.1887, 0.4758], ["Ca", 0.5089, 0.0685, 0.4456], ["O", 0.8766, 0.51, 0.2361], ["Al", 0.9903, 0.4664, 0.3109], ["O", 0.5735, 0.8733, 0.7324], ["O", 0.5155, 0.473, 0.1399], ["O", 0.1692, 0.8625, 0.2593], ["O", 0.7349, 0.7088, 0.775], ["Al", 0.365, 0.6441, 0.4431], ["O", 0.4774, 0.7956, 0.1426], ["O", 0.0791, 0.7725, 0.7043], ["O", 0.3703, 0.3003, 0.1098], ["O", 0.8353, 0.7032, 0.3568], ["Al", 0.0673, 0.6555, 0.7907], ["Ca", 0.5272, 0.8385, 0.5493], ["Ca", 0.9844, 0.9617, 0.3046], ["Ca", 0.093, 0.6108, 0.0634], ["O", 0.9909, 0.3208, 0.3354], ["Ca", 0.6123, 0.4041, 0.8182], ["O", 0.2024, 0.9629, 0.5533], ["O", 0.9253, 0.1294, 0.2158], ["O", 0.1432, 0.3771, 0.5654], ["O", 0.2354, 0.3896, 0.7831], ["Ca", 0.2864, 0.1346, 0.0866], ["O", 0.0865, 0.1055, 0.3816], ["Ca", 0.204, 0.37, 0.1626], ["Al", 0.7309, 0.6299, 0.6492], ["Ca", 0.7883, 0.0737, 0.0874], ["O", 0.3307, 0.1512, 0.4754], ["O", 0.8899, 0.3812, 0.5727], ["O", 0.8278, 0.034, 0.6726], ["O", 0.2003, 0.1477, 0.9139], ["O", 0.4526, 0.6545, 0.3266], ["O", 0.4244, 0.0053, 0.622], ["Ca", 0.0349, 0.1206, 0.031], ["Al", 0.112, 0.3915, 0.7081], ["O", 0.6306, 0.6793, 0.5577], ["O", 0.4709, 0.3627, 0.6967], ["O", 0.7032, 0.2199, 0.8795], ["O", 0.9833, 0.6743, 0.9113], ["O", 0.689, 0.4928, 0.6735], ["O", 0.5035, 0.2448, 0.3599], ["Ca", 0.7032, 0.4698, 0.1525], ["O", 0.8011, 0.6719, 0.0989], ["O", 0.2966, 0.3494, 0.3379], ["O", 0.2961, 0.9533, 0.0585], ["Ca", 0.8906, 0.1429, 0.8101], ["Al", 0.5981, 0.7519, 0.8188], ["O", 0.0848, 0.9205, 0.0433], ["O", 0.2303, 0.6706, 0.3933], ["Al", 0.8801, 0.6586, 0.2205], ["O", 0.3793, 0.5029, 0.4872], ["O", 0.663, 0.9857, 0.4934], ["O", 0.8965, 0.2257, 0.9817], ["O", 0.0326, 0.5242, 0.7097], ["Ca", 0.7479, 0.9217, 0.7995], ["Al", 0.2944, 0.0644, 0.5909], ["Al", 0.5805, 0.1632, 0.9273], ["O", 0.6707, 0.436, 0.3602], ["Ca", 0.1929, 0.9496, 0.8834], ["Al", 0.9495, 0.5061, 0.587], ["Al", 0.7875, 0.0506, 0.5314], ["Al", 0.2015, 0.8611, 0.1121], ["O", 0.6225, 0.822, 0.9433], ["O", 0.5097, 0.642, 0.8105], ["O", 0.8192, 0.9103, 0.1839], ["Ca", 0.4894, 0.5566, 0.6425], ["Al", 0.4874, 0.7998, 0.2893], ["O", 0.9977, 0.5442, 0.4457], ["O", 0.0413, 0.7754, 0.4409], ["Ca", 0.6677, 0.6229, 0.3881], ["O", 0.7179, 0.2749, 0.1297], ["O", 0.8653, 0.635, 0.5838], ["Ca", 0.8178, 0.603, 0.9184], ["Ca", 0.717, 0.356, 0.5376], ["O", 0.1121, 0.5082, 0.2511], ["Al", 0.1406, 0.163, 0.7802], ["Ca", 0.5326, 0.2107, 0.1734], ["O", 0.5893, 0.0803, 0.0499], ["O", 0.0438, 0.2668, 0.7399], ["Ca", 0.673, 0.8079, 0.1192], ["Ca", 0.2571, 0.9955, 0.3588], ["O", 0.6271, 0.7846, 0.3047], ["O", 0.8895, 0.9637, 0.4655], ["Ca", 0.331, 0.3316, 0.5781], ["Ca", 0.0102, 0.9391, 0.6211], ["Ca", 0.4692, 0.9313, 0.0085], ["O", 0.3679, 0.8876, 0.8365], ["O", 0.0627, 0.0425, 0.7724], ["O", 0.3685, 0.1086, 0.2528], ["O", 0.1986, 0.6143, 0.8405], ["O", 0.4337, 0.8983, 0.3826]]}, "run_times": ["r²SCAN and HSE06 on the channel's crystal in our DFT code (8 atoms): 8 s on 16 vCPUs (Intel Xeon).", "melt and quench of the insulator on the channel with PET-MAD, 10 runs (290 atoms): 707 to 3,096 s each on 16 vCPUs (AMD EPYC, Intel Xeon).", "r²SCAN relaxation of the stack in our DFT code, 10 runs (386 atoms): 170 to 411 s each on 16 vCPUs (AMD EPYC, Intel Xeon).", "melt, quench and vibrations of the glass with PET-MAD, on its energy's gradient, 6 runs (121 atoms): 2,101 to 5,324 s each on 4 vCPUs (AMD EPYC, Intel Xeon).", "r²SCAN relaxation of the glass in our DFT code, 6 runs (121 atoms): 118 to 195 s each on 16 vCPUs (AMD EPYC, Intel Xeon).", "levels of the glass in our DFT code, once with HSE06 and twice with dielectric-dependent PBE0, 6 runs (121 atoms): 244 to 466 s each on 16 vCPUs (AMD EPYC, Intel Xeon)."]}